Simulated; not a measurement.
{"formula": "Ga2AlAsSe3", "space_group": "Cm", "property": "surface energy and band edges", "of": {"face": "(0 0 1)", "terminations": ["half a plane of Ga, with Se at 1.32 Å beneath it as cut", "half a plane of Ga, with Se at 0.27 Å beneath it as cut"]}, "method": {"name": "r²SCAN+rVV10 on a slab, with HSE06 for the band edges that are marked so", "program": "dft", "known_error": "In our tests on ten faces, ionisation energies were on average 0.4 eV off in HSE06 and 0.8 in r²SCAN, and up to 1.1 and 1.7 too low (MgO), and seven faces' affinities 0.3 and 0.4 eV off on average, and up to 0.9 and 1.2; the surface energy is untested."}, "notes": ["The cut leaves half of one plane on each side, and a face that ends in a whole plane can have very different values.", "The cut breaks 6.0 Ga–Se (2.43 to 2.45 Å) and 2.0 Ga–As (2.43 Å) bonds per nm², for the two new faces together.", "The slab's two sides differ, so its energy and stress are their means, and any pair of numbers is in the order of the terminations.", "The slab is bare and stoichiometric. A learned potential (PET-OMat) chose its cut and starting positions, from which r²SCAN+rVV10 relaxed it, with its middle held. A reconstruction may have been missed."], "caution": "Some of these results are doubtful; see the notes after them.", "structure": {"cell": {"a": 13.002, "b": 3.873, "c": 6.789, "beta": 99.18}, "sites": [["Ga", "2a", 0, 0, 0], ["Ga", "2a", 0.4921, 0, 0.5077], ["Al", "2a", 0.2289, 0, 0.7672], ["As", "2a", 0.4212, 0, 0.8173], ["Se", "2a", 0.1817, 0, 0.0811], ["Se", "2a", 0.681, 0, 0.548], ["Se", "2a", 0.9214, 0, 0.3102]], "relaxed_in": "r²SCAN+rVV10", "starting_structure": "a calculated one, made by putting other elements into a structure from the Materials Project or the Crystallography Open Database and relaxing it with the learned potential PET-OMat", "slab": {"atoms": 42, "thickness_A": 20.1, "surface_cell": {"a": 6.78, "b": 7.75, "gamma": 73.4}}}, "values": {"mean_surface_energy_J_per_m2": 0.63, "ionisation_energy_eV": [5.27, 5.92], "electron_affinity_eV": [4.41, 5.06], "ionisation_energy_hse06_eV": [5.57, 6.26], "electron_affinity_hse06_eV": [4.2, 4.88], "mean_tensile_surface_stress_averaged_over_directions_N_per_m": -0.2, "outer_atoms_move_out_from_slab_middle_A": [{"Ga": -1.66}, {"Ga": -2.07}]}, "ground_state": {"method": "r²SCAN+rVV10", "program": "dft", "energy_above_hull_meV_per_atom": 28, "magnetic_order": "none"}, "notes_on_the_results": {"notes": ["Relaxing forms new Ga–Se bonds of 2.43 Å in place of severed ones.", "It moves Ga atoms by up to 2.4 Å, so the values are of a face that has rearranged, and may no longer end as it was cut.", "Another cut of this face, which the learned potential puts about as low or lower, wasn't calculated to the end or failed a check.", "The remaining notes are on the crystal's structure and ground state.", "At its size, the gap in r²SCAN+rVV10 is typically 20 to 40% too narrow, by our tests, and can be under half the real one."]}, "run_times": {"this_property": ["The learned potential PET-OMat, first guess at the structure, which DFT may not use (7 atoms): 9 s on 4 vCPUs (Intel Xeon).", "The learned potential PET-OMat, screening and relaxations of candidate slabs, 3 runs (at most 128 atoms): from 53 s (1 face) to 3.5 min (15 faces) on 16 vCPUs (AMD EPYC), summing to 5.2 min.", "r²SCAN+rVV10 relaxation in a fixed cell, 5 runs (cell with vacuum): from 42 s (21 atoms, 18 k-points, 6 steps) to 1.7 min (42 atoms, 8 k-points, 6 steps) on 16 vCPUs, summing to 5.9 min.", "r²SCAN+rVV10 relaxation in a fixed cell (28 atoms, 18 k-points, cell with vacuum, 6 steps): 5 s on one H100 GPU.", "r²SCAN+rVV10 single point, 3 runs (42 atoms, cell with vacuum): from 5 s (15 k-points) to 5 s (20 k-points) on one H100 GPU, summing to 14 s.", "r²SCAN+rVV10 single point, 14 runs: from 13 s (7 atoms, 270 k-points) to 6.4 min (28 atoms, 98 k-points, cell with vacuum) on 4 vCPUs, summing to 36 min.", "r²SCAN+rVV10 single point, 3 runs: from 29 s (28 atoms, 32 k-points, cell with vacuum) to 91 s (42 atoms, 56 k-points, cell with vacuum) on 16 vCPUs (AMD EPYC), summing to 2.7 min.", "r²SCAN+rVV10 single point with band energies, 3 runs (cell with vacuum): from 60 s (28 atoms, 32 k-points, bands at 32 k-points) to 2.7 min (42 atoms, 20 k-points, bands at 20 k-points) on 16 vCPUs, summing to 5.2 min.", "HSE06 single point with band energies (7 atoms, 96 k-points, bands at 1 k-point): 17 s on 16 vCPUs (AMD EPYC).", "r²SCAN+rVV10 single point with band energies, 2 runs (7 atoms, bands at 1 k-point): 14 s (96 k-points) and 14 s (128 k-points) on 4 vCPUs (Intel Xeon).", "r²SCAN+rVV10 single point (42 atoms, 6 k-points, cell with vacuum): 12 s on 16 vCPUs (AMD EPYC).", "r²SCAN+rVV10 single point (21 atoms, 10 k-points, cell with vacuum): 62 s on 4 vCPUs (Intel Xeon).", "HSE06 single point, 2 runs (cell with vacuum): 82 s (21 atoms, 10 k-points) and 2.3 min (42 atoms, 6 k-points) on 16 vCPUs.", "HSE06 single point (28 atoms, 9 k-points, cell with vacuum): 16 min on 16 vCPUs (Intel Xeon).", "Together these used 13 vCPU-hours and 20 s of an H100.", "These runs were for 4 cuts of its faces together."]}}